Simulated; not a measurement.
{"formula": "TiMnSi2", "space_group": "Pbam", "property": "surface energy and work function", "of": {"face": "(0 1 0)", "terminations": ["2 Mn, with 2 Ti at 0.44 Å beneath it as cut", "2 Ti, with 2 Si at 0.51 Å beneath it as cut"]}, "method": {"name": "r²SCAN on a slab", "program": "dft", "known_error": "In our r²SCAN tests on four faces of Fe and Ni, work functions were 0.25 to 1.0 eV too low, and Fe's mean surface energy matched measurement; other magnets' are untested."}, "notes": ["The slab was started in the crystal's magnetic order, and no other was tried at the face.", "The surface stress is rough: in our test on one face of a metal, it went from 0.8 to 1.9 N/m with the mesh and the thickness.", "The moments are sizes, for each element's outermost atoms, however deep those lie. Each is within a sphere whose radius is about 0.4 of its atom's shortest bond, so a change in that bond at the face changes the value by that alone.", "The slab's two sides differ, so its energy and stress are their means, and any pair of numbers is in the order of the terminations.", "The slab is bare and stoichiometric. A learned potential (PET-OMat) chose its cut and starting positions, from which r²SCAN relaxed it, with its middle held. A reconstruction may have been missed, and no other thickness was tried.", "The remaining notes are on the crystal's structure and ground state.", "r²SCAN can give a metal moments that are too large, or that the real one lacks, and can choose the wrong order."], "structure": {"cell": {"a": 8.632, "b": 9.464, "c": 7.739}, "sites": [["Ti", "4g", 0.1683, 0.1802, 0], ["Ti", "8i", 0.1712, 0.4538, 0.2407], ["Mn", "4e", 0, 0, 0.2433], ["Mn", "8i", 0.0847, 0.7481, 0.2469], ["Si", "4g", 0.0385, 0.6198, 0], ["Si", "4g", 0.1292, 0.8972, 0], ["Si", "4h", 0.0411, 0.6232, 0.5], ["Si", "4h", 0.1223, 0.902, 0.5], ["Si", "8i", 0.1677, 0.1824, 0.3475]], "relaxed_in": "r²SCAN", "starting_structure": "a calculated one from the Materials Project", "slab": {"atoms": 96, "thickness_A": 18.9, "surface_cell": {"a": 7.74, "b": 8.63, "gamma": 90.0}}}, "values": {"mean_surface_energy_J_per_m2": 2.06, "work_function_eV": [3.77, 3.56], "mean_tensile_surface_stress_averaged_over_directions_N_per_m": 1.2, "outer_atoms_move_out_from_slab_middle_A": [{"Mn": 0.09}, {"Ti": -0.18}], "moment_within_spheres_of_topmost_atoms_μB": [{"Mn": 3.8}, {"Mn": 1.55}], "their_moment_within_spheres_in_the_crystal_μB": [{"Mn": 1.83}, {"Mn": 1.72}]}, "ground_state": {"method": "r²SCAN", "program": "dft", "energy_above_hull_meV_per_atom": 0, "magnetic_order": "antiferromagnetic"}, "notes_on_the_results": {"notes": ["The cut breaks 21.0 Ti–Si (2.69 to 2.80 Å), 12.0 Ti–Mn (2.87 to 2.93 Å), 9.0 Mn–Si (2.39 to 2.43 Å), 9.0 Ti–Ti (3.08 to 3.16 Å), 3.0 Mn–Mn (2.49 Å) and 3.0 Si–Si (2.36 to 2.44 Å) bonds per nm², for the two new faces together.", "Another cut of this face gives 2.07 J/m²."]}, "run_times": {"this_property": ["The learned potential PET-OMat, first guess at the structure, which DFT may not use (48 atoms): 16 s on 4 vCPUs (AMD EPYC).", "The learned potential PET-OMat, screening and relaxations of candidate slabs, 4 runs: from 65 s (at most 96 atoms, 1 face) to 4.8 min (at most 160 atoms, 6 faces) on 16 vCPUs (AMD EPYC), summing to 12 min.", "r²SCAN relaxation in a fixed cell, 4 runs (96 atoms, spin-polarised, cell with vacuum): from 7.0 min (15 k-points, 8 steps) to 12 min (25 k-points, 7 steps) on 16 vCPUs (AMD EPYC), summing to 38 min.", "r²SCAN single point, 7 runs (spin-polarised): from 2.5 min (48 atoms, 7×7×7 k-mesh) to 13 min (96 atoms, 49 k-points, cell with vacuum) on 16 vCPUs (AMD EPYC), summing to 48 min.", "Together these used 26 vCPU-hours.", "These runs were for 4 cuts of its faces together."]}}